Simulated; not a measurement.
{"subject": "SiGe with Cd on 1.56% of the Ge sites (3.7×10²⁰ cm⁻³)", "series": ["Dopants on 1.56% of the Ge sites of SiGe (3.7×10²⁰ cm⁻³)", "Cd on Ge in SiGe"], "host": {"name": "SiGe", "space_group": "F-43m", "conventional_vectors_ang": {"a": [5.547, 0.0, 0.0], "b": [0.0, 5.547, 0.0], "c": [0.0, 0.0, 5.547]}, "about": "Its lattice was relaxed beforehand in our DFT code, with r²SCAN. It's an ordered model of an alloy whose real crystals are usually disordered.", "conduction_edge_at": "0.83 of the way from Γ to X", "valence_edge_at": "Γ"}, "cell": {"about": "One neutral dopant in a periodic cell with the undoped lattice, so the dopants form an ordered array, all of them substitutional, with no pairs, clusters or compensating defects. It doesn't show whether so much can be dissolved, or how much of it would be active in a real sample. In particular, one neutral dopant can't form a negative DX centre by taking another's electron.", "formula": "Ge63Si64Cd", "nearest_dopants_apart_ang": 15.7, "vectors_ang": [[0.0, 11.094, 11.094], [11.094, 0.0, 11.094], [11.094, 11.094, 0.0]]}, "structure": {"method": "r²SCAN in VASP 6.6.1 (our patched build), on a k-mesh of 3×3×3, through Γ, with our own optimiser. PBEsol first relaxed 6 starts with no symmetry in a cell of 64 atoms: the dopant on its site, with its neighbours moved out or in, with a bond broken in either of two ways, and shaken. r²SCAN then relaxed the lowest few there, each with the symmetry that it nearly had, and the best once more with no symmetry and a bond stretched. The lowest, and up to three others that might be lower at this concentration, were then relaxed in this cell. A form with less symmetry is taken only if it's lower by about 0.03 eV. In r²SCAN, a dopant whose valence differs from the replaced atom's began with a moment, and unless one is given lost it, or was lower without it. A hybrid's own relaxation, which wasn't run, might trap a carrier that this leaves free.", "site": "Ge site, beside 4 Si", "point_group": "-43m", "keeps_the_site's_symmetry": true, "dopant's_move_ang": 0.0, "bonds_ang": ["Si 2.495", "Si 2.495", "Si 2.495", "Si 2.495"], "the_replaced_atom's_bonds_ang": ["Si 2.402", "Si 2.402", "Si 2.402", "Si 2.402"], "atoms_near_the_dopant_ang": ["Cd 0.000 0.000 0.000", "Si 1.440 -1.440 -1.440", "Si -1.440 1.440 -1.440", "Si -1.440 -1.440 1.440", "Si 1.440 1.440 1.440", "Ge 2.785 2.785 0.011", "Ge -2.785 -2.785 0.011", "Ge 2.785 0.010 2.785", "Ge -0.011 -2.785 2.785", "Ge -2.785 0.010 -2.785", "Ge -0.011 2.785 -2.785", "Ge 0.010 2.785 2.785", "Ge -2.785 -0.011 2.785", "Ge -2.785 2.785 -0.011", "Ge 0.010 -2.785 -2.785", "Ge 2.785 -0.011 -2.785", "Ge 2.785 -2.785 -0.011"]}, "lattice_strain": {"method": "r²SCAN in VASP 6.6.1 (our patched build): the doped cell's stress, less the undoped cell's and corrected for the plane waves' cutoff and the forces left on its atoms, over the host's stiffness. This is the strain that would free the cell, to first order, averaged over the dopant's orientations. It includes the free carriers' own effect. The bands below are at the undoped lattice, and the gap's further change is the undoped host's under this strain, in r²SCAN.", "known_error": "Against measured lattices, for 17 dopants in Si, Ge, diamond, GaAs, GaSb and two oxides, the median error in the strain over the dopants' density was 0.25 Å³, or 9%, with every sign right, which passed our check. In those oxides, Nb's in SrTiO₃ was 1% too large, and Sn's in In₂O₃ 37% too small. It has no layered host.", "mean_linear_strain_percent": 0.107, "linear_strain_over_the_dopants'_density_ang3": 2.91, "gap's_further_change_eV": 0.005}, "bands": {"method": "Each method is a self-consistent run in VASP 6.6.1 (our patched build) on the structure above, with a Gaussian smearing of 0.08 eV and no spin–orbit coupling. Our own script unfolds its orbitals by projecting them on the host's Bloch states. A doped cell's band edge is where most of the weight of the host's edge state has gone, so the dopant's own states may lie in the gap beyond it. Where the dopant splits degenerate states, an edge or valley is the mean of those that fold onto one k-point of the cell. Changes are from the same cell with no dopant, and an edge's own shift is against the mean potential at the cores of the host's atoms beyond the dopant's neighbours. A share on an atom is that of the weight within all the atoms' spheres. Carriers count as free where over half of their orbital (or 35%, if that gives a whole number of them) lies on the host's few states nearest the edge, or nearly all on its nearest dozen, and the edge itself holds some. Two filled orbitals that share one such state evenly count as one. The plane waves reach 330 eV, with the PAW files Cd_GW, Ge_GW and Si_GW. Levels are from the doped cell's valence edge, and their ranges are over the k-points that were run. The dopant's own are the states with over a quarter of their weight on it, within the energies that were looked at. For these levels, an edge that isn't well defined is taken as the undoped cell's, aligned by the potential at the cores, or, in a cell with no free carriers or partly filled band, as its lowest empty level, if that is higher.", "known_error": "Which of a dopant's carriers are bound, and its own levels, weren't checked against measurements, and one dopant in a cell can't be a mixture of charge states. Mo on 6.25% of In₂O₃'s In sites has no free electrons here in HSE06, though measured Mo-doped films have 2 to 5×10²⁰ cm⁻³. In our tests on F in ZnO and Al in Si, a cutoff of 620 eV with finer grids moved the meta-GGAs' change of gap, Fermi level and mass by at most 1%. For Al in 54 atoms of Si, a finer k-mesh moved HSE06's by 3%, 1% and under 1%. The array's shape matters. For 147 dopants in two shapes of cell, scaled to one concentration, r²SCAN's change of gap differed by a median of 0.012 eV (28% of it), and for one in ten by over 0.04 eV, or more than its own size.", "r²SCAN, a meta-GGA": {"k_mesh": "5×5×5, through Γ", "spin": "It was started with a moment, and lost it.", "outcome": "The dopant mixes so strongly with the host's valence band that its holes are neither clearly free nor clearly bound, so they are given no number, Fermi level or mass.", "undoped_gap_eV": 0.774, "conduction_edge": {"shift_eV": 0.039, "weight_kept_percent": 98, "on_the_dopant_percent": 0.5}, "valence_edge": {"note": "It isn't well defined, since the dopant spreads its weight over levels that lie well apart.", "split_between": [{"shift_eV": -0.288, "weight_percent": 37}, {"shift_eV": 0.27, "weight_percent": 61}]}, "next_valleys": [{"band": "conduction", "at": "L", "from_the_edge_when_undoped_eV": 0.421, "change_eV": -0.007}], "impurity_bands_in_the_gap": [{"mean_eV": 0.11, "range_eV": [0.02, 0.27], "filled_percent": 31, "on_the_dopant_percent": 12, "on_its_neighbours_percent": 20, "can_hold_electrons": 2}], "energies_looked_at_eV": [-1.5, 2.6], "notes": ["It may also have a state with a moment, as another method does. Their energies weren't compared."]}, "TASK, a meta-GGA made for band gaps": {"k_mesh": "5×5×5, through Γ", "spin": "It was started with a moment, and the array's moments are all parallel. An edge's level is the two spins' mean.", "outcome": "The dopant mixes so strongly with the host's valence band that its holes are neither clearly free nor clearly bound, so they are given no number, Fermi level or mass.", "moment_bohr_magnetons": {"in_the_dopant's_sphere": 0.04, "in_its_neighbours'": 0.07}, "undoped_gap_eV": 1.105, "conduction_edge": {"shift_eV": 0.04, "weight_kept_percent": 98, "on_the_dopant_percent": 0.5, "minority_spin_over_majority_eV": 0.002}, "valence_edge": {"note": "It isn't well defined, since the dopant spreads its weight over levels that lie well apart.", "split_in_the_minority_spin_between": [{"shift_eV": -0.314, "weight_percent": 38}, {"shift_eV": 0.314, "weight_percent": 60}]}, "next_valleys": [{"band": "conduction", "at": "L", "from_the_edge_when_undoped_eV": 0.541, "change_eV": -0.01}], "impurity_bands_in_the_gap": [{"spin": "majority", "mean_eV": 0.1, "range_eV": [0.0, 0.27], "filled_percent": 43, "on_the_dopant_percent": 13, "on_its_neighbours_percent": 20, "can_hold_electrons": 1}, {"spin": "minority", "mean_eV": 0.14, "range_eV": [0.05, 0.31], "filled_percent": 21, "on_the_dopant_percent": 13, "on_its_neighbours_percent": 21, "can_hold_electrons": 1}], "energies_looked_at_eV": [-1.5, 2.9]}, "LAK, a meta-GGA made for gaps and bonding": {"k_mesh": "5×5×5, through Γ", "spin": "It was started with a moment, and the array's moments are all parallel. An edge's level is the two spins' mean.", "outcome": "The dopant mixes so strongly with the host's valence band that its holes are neither clearly free nor clearly bound, so they are given no number, Fermi level or mass.", "moment_bohr_magnetons": {"cell": 1.36, "in_the_dopant's_sphere": 0.13, "in_its_neighbours'": 0.24}, "undoped_gap_eV": 1.111, "conduction_edge": {"shift_eV": 0.037, "weight_kept_percent": 98, "on_the_dopant_percent": 0.4, "minority_spin_over_majority_eV": 0.006}, "valence_edge": {"note": "It isn't well defined, since the dopant spreads its weight over levels that lie well apart.", "split_in_the_minority_spin_between": [{"shift_eV": -0.229, "weight_percent": 50}, {"shift_eV": 0.376, "weight_percent": 48}]}, "next_valleys": [{"band": "conduction", "at": "L", "from_the_edge_when_undoped_eV": 0.451, "change_eV": -0.007}], "impurity_bands_in_the_gap": [{"spin": "minority", "mean_eV": 0.2, "range_eV": [0.03, 0.38], "filled_percent": 19, "on_the_dopant_percent": 16, "on_its_neighbours_percent": 25, "can_hold_electrons": 2}], "energies_looked_at_eV": [-0.9, 2.9]}, "no_result": {"HSE06": "It wasn't run in this cell."}}, "run_times": ["PBEsol relaxation of a doped cell in VASP, 6 runs (64 atoms): 187 to 426 s each on 8 vCPUs (AMD EPYC, Intel Xeon).", "r²SCAN relaxation of a doped cell in VASP (64 atoms): 618 s on 16 vCPUs (AMD EPYC).", "r²SCAN relaxation of a doped cell in VASP, 3 runs (64 to 128 atoms): 534 to 762 s each on 32 vCPUs (Intel Xeon).", "r²SCAN bands of the doped cell in VASP, 2 runs (128 atoms): 1,624 to 4,591 s each on 32 vCPUs (AMD EPYC).", "r²SCAN stress of the doped cell in VASP (128 atoms): 4,454 s on 32 vCPUs (Intel Xeon).", "r²SCAN stress of the undoped cell in VASP (128 atoms): 1,662 s on 32 vCPUs (AMD EPYC).", "r²SCAN bands of the undoped cell in VASP (128 atoms): 1,464 s on 32 vCPUs (AMD EPYC).", "r²SCAN bands of the undoped cell with carriers in a uniform background in VASP (128 atoms): 1,591 s on 32 vCPUs (AMD EPYC).", "TASK bands of the doped cell in VASP (128 atoms): 3,474 s on 32 vCPUs (AMD EPYC).", "TASK bands of the undoped cell in VASP (128 atoms): 1,194 s on 32 vCPUs (AMD EPYC).", "TASK bands of the undoped cell with carriers in a uniform background in VASP (128 atoms): 1,419 s on 32 vCPUs (AMD EPYC).", "LAK bands of the doped cell in VASP (128 atoms): 3,217 s on 32 vCPUs (AMD EPYC).", "LAK bands of the undoped cell in VASP (128 atoms): 1,574 s on 32 vCPUs (AMD EPYC).", "LAK bands of the undoped cell with carriers in a uniform background in VASP (128 atoms): 1,281 s on 32 vCPUs (AMD EPYC)."]}